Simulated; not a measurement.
{"subject": "A step of wet etching: the Si–H bond of SiH₂(OH)–H, attacked in water by water, with 3 further water molecules", "context": "The molecule can be a dissolved product of etching. The etchant is met in rinses and every aqueous bath. Clusters and etchants are crossed systematically, so this needn't be a workable etch, and one step's rate isn't a film's etch rate.", "cluster_smiles": "O[SiH2:1][H:2]", "etchant_smiles": "[OH2:3]", "numbered_atoms": "1 is the centre, 2 leaves it, and 3 or an atom like it attacks. Protons on N, O, S and halogens are free to move, so the names are of the starting forms.", "total_charge": 0, "method": {"search": "A learned potential (OrbMol-v2), with a correction for the solvent that we fitted to DFT, searched at random for the complexes, intermediates and saddles, with protons passing directly or by way of the other molecules. It kept only paths on which the named etchant breaks the named bond, though a water may bind the centre too, and which leave the cluster's other bonds whole. So an attack by another of the molecules, on another bond or on a capping group may be faster. Most of that search ran on a quicker network that we taught to copy the potential, which then refined the lowest. All structures are closed shells, so no path by way of radicals, or of the solid's own electrons and holes, was searched.", "structures_and_vibrations": "B3LYP-D4 in PySCF, in a C-PCM continuum of water with SMD's radii (but at least 2 Å for metals), then converged the lowest candidates, followed each saddle downhill to both its ends by relaxations in short steps, and gave the vibrations, by differences of its forces. Its basis is def2-SVP on H to F, and def2-TZVP on heavier atoms without the main groups' f functions, with diffuse functions on N, chalcogens and halogens. Every structure, vibration and energy here is from DFT or beyond. ", "energies": "Final energies are single points by PySCF, in the def2-TZVPD basis with density fitting, in SMD's continuum of water at 25 °C, with SMD18's radii for Br and I and at least 2 Å for each metal. Elements past Kr have def2's scalar-relativistic core potentials, and there is no other relativity, no spin–orbit coupling and no counterpoise correction. The second continuum is C-PCM, with 1.2 times the van der Waals radii (1.32 Å for H, and at least 2.4 Å for metals) and no surface tensions. The values in a vacuum are on the same structures. There most ions with two or more negative charges don't bind their last electrons, which only the basis holds in. CCSD(T) is a composite estimate of its basis limit in a vacuum, with ωB97M-V's solvation energy added: Hartree–Fock in quadruple zeta, MP2's correlation extrapolated from triple and quadruple zeta (both by PySCF), and Psi4's DLPNO-CCSD(T) less its local MP2 in triple zeta, with its normal cut-offs, but for a tight one on pairs and looser ones on triples. The bases are jun-cc-pV(n+d)Z for H, B to F and Al to Cl, cc-pwCVnZ for the d block, and aug-cc-pwCVnZ less its highest diffuse shell for the heavier p block, with core potentials from Cu on. The d block's outer cores and the heavier p block's d shells are correlated, and other cores are frozen. On 14 small reactions of ours, the local approximation was 0.014 eV (0.6% of their mean size) from canonical CCSD(T) on average, and at most 0.04 eV (3%), and bound every complex a little too weakly.", "charges_and_bond_orders": "Charges, Wiberg's bond orders (both in intrinsic atomic orbitals) and frontier levels are ωB97M-V's in SMD. Atoms are numbered by their lines in that point's own structure, and angles are in degrees.", "free_energies": "A free energy adds to each method's energy the zero-point and thermal terms of a rigid rotor and harmonic oscillator, with Grimme's free-rotor entropy for soft modes, at 1 mol/L. Each state is the lowest arrangement that was found for it, with no symmetry number or entropy of conformers, so values are for one bond. Changes of conformer and of hydrogen bonds, the moves of protons away from an intermediate's centre or within the reactants' and products' complexes, and a metal's uptake of water are all taken to be fast.", "barriers_and_rates": "The barrier is the largest rise in free energy along the path, from the separate reactants, their complex, or any intermediate that is reached before that rise's top. B3LYP-D4, with estimated thermal terms, judges which minima off the path are so reached. But where such a minimum seemed deep enough to raise the barrier, and its way in lay within about 30 kJ/mol of that top, ωB97M-V at 25 °C settles it for all methods. Every method's barrier is along the path that is lowest by ωB97M-V, which needn't be its own lowest. Rates are Eyring's, with no tunnelling or recrossing. The continuum is that of pure water at 25 °C at every temperature, which is a rough stand-in for a hot or concentrated bath, and its own entropy is counted in the energy. Bringing molecules together costs a gas's entropy here, so a barrier from the separate reactants probably grows too fast with temperature, by roughly 15 kJ/mol in 100 K, and these rates give no reliable activation energy."}, "known_errors": "These calculations missed their check against measurements, in every method. On 31 measured rates of molecules in water, ωB97M-V's barriers are 13 kJ/mol (17%) off on average, which is over a hundredfold in rate. It orders 49 of 53 clearly different pairs of molecules' rates rightly, but its differences are about as far off as the measured ones are large. Against 19 etch rates of Si, Ge and their compounds, each taken as one site's barrier, it's 27 kJ/mol (30%) off, and orders only 16 of 21 clear pairs rightly, so it doesn't predict selectivities. Its 22 activation energies are 30 kJ/mol (51%) too low on average. No molecule tested an oxidation, fluoride's attack on Si, or any bond of Si or Ge but Si–O, and nothing tested HfO₂, ZrO₂, a low-k film or any III–V compound but AlN. For Si–Si and Si–H bonds, ωB97M-V's barriers are 4 kJ/mol (5%) off on average against five etch rates of silicon, in baths with no oxidant. In our own tests, three new searches in place of the one, with an earlier and less thorough way of following them up, moved 102 barriers by 4 kJ/mol (6%) on average, 13 of them by over 10, and by at most 26. Converging and vibrating the structures again in a triple-zeta basis on every atom moved 21 smaller cases' barriers by 1.2 kJ/mol (1.4%) on average, and by at most 4. The forces leave out the grid's response. Adding it, on a finer grid, moved 34 structures' free energies by 0.3 kJ/mol on average (0.4% of a typical barrier), and by at most 3.", "separate_reactants": {"about": "The zero of every level is the cluster alone at 1 mol/L, and the etchant together with its waters at 13.8 mol/L, which is pure water's 55.3 shared among such clusters, each in the continuum.", "cluster": {"centre": "Si2", "centre's_charge": 1.05, "centre's_neighbours": [{"atoms": "Si2–H4", "group": "H, which leaves", "length_ang": 1.485, "bond_order": 0.91, "charge": -0.19}, {"atoms": "Si2–O1", "group": "OH", "length_ang": 1.662, "bond_order": 0.75, "charge": -0.92, "hydrogen_bonds_accepted": 0, "angle_from_the_leaving_atom": 111}, {"atoms": "Si2–H5", "group": "H", "length_ang": 1.485, "bond_order": 0.91, "charge": -0.19, "angle_from_the_leaving_atom": 109}, {"atoms": "Si2–H6", "group": "H", "length_ang": 1.479, "bond_order": 0.93, "charge": -0.17, "angle_from_the_leaving_atom": 110}], "highest_filled_eV": -11.033, "lowest_empty_eV": 0.998}, "etchant_with_its_waters": {"molecules": "4 H₂O", "highest_filled_eV": -11.552}}, "mechanism": "associative: the centre takes a new group, and the bond breaks afterwards", "lowest_path_found": [{"point": "the reactants' complex", "molecules": "SiH₄O + 4 H₂O", "free_energy_at_25_C_kJ_per_mol": {"ωB97M-V": 11.8, "PBE0-D3(BJ)": 7.0, "r²SCAN-D4": 7.6, "LC-ωPBE-D3(BJ)": 11.4, "CCSD(T)": 12.3, "ωB97M-V in C-PCM": 8.2}, "energy_without_thermal_terms_by_ωB97M-V_kJ_per_mol": -21.4, "centre": "Si2", "centre's_charge": 1.04, "centre's_neighbours": [{"atoms": "Si2–H3", "group": "H, which leaves", "length_ang": 1.486, "bond_order": 0.91, "charge": -0.19}, {"atoms": "Si2–O1", "group": "OH", "length_ang": 1.654, "bond_order": 0.76, "charge": -0.91, "hydrogen_bonds_accepted": 1, "angle_from_the_leaving_atom": 111}, {"atoms": "Si2–H9", "group": "H", "length_ang": 1.481, "bond_order": 0.93, "charge": -0.17, "angle_from_the_leaving_atom": 110}, {"atoms": "Si2–H10", "group": "H", "length_ang": 1.486, "bond_order": 0.9, "charge": -0.19, "angle_from_the_leaving_atom": 109}]}, {"point": "saddle 1", "what": "Between the two ends of its descents, Si2–O6 forms, H11 moves from O4 to O7 and H15 moves from O6 to O4.", "unstable_mode_per_cm": "327i", "that_mode_mostly_changes": ["O4–H11", "O7–H11"], "free_energy_at_25_C_kJ_per_mol": {"ωB97M-V": 93.9, "PBE0-D3(BJ)": 84.2, "r²SCAN-D4": 77.4, "LC-ωPBE-D3(BJ)": 89.1, "CCSD(T)": 107.9, "ωB97M-V in C-PCM": 99.9}, "energy_without_thermal_terms_by_ωB97M-V_kJ_per_mol": 50.2, "note": "By ωB97M-V, with the thermal terms, it lies under a neighbouring minimum, and so is no barrier from that side.", "centre": "Si2", "centre's_charge": 1.01, "centre's_neighbours": [{"atoms": "Si2–H3", "group": "H, which leaves", "length_ang": 1.491, "bond_order": 0.9, "charge": -0.21}, {"atoms": "Si2–O1", "group": "OH", "length_ang": 1.835, "bond_order": 0.49, "charge": -0.93, "hydrogen_bonds_accepted": 1, "angle_from_the_leaving_atom": 95}, {"atoms": "Si2–O6", "group": "OH", "length_ang": 1.866, "bond_order": 0.46, "charge": -0.9, "hydrogen_bonds_accepted": 1, "angle_from_the_leaving_atom": 93}, {"atoms": "Si2–H9", "group": "H", "length_ang": 1.493, "bond_order": 0.88, "charge": -0.23, "angle_from_the_leaving_atom": 118}, {"atoms": "Si2–H10", "group": "H", "length_ang": 1.493, "bond_order": 0.88, "charge": -0.23, "angle_from_the_leaving_atom": 118}], "other_changing_bonds": [{"atoms": "O4–H11", "length_ang": 1.302, "bond_order": 0.34}, {"atoms": "O4–H15", "length_ang": 1.039, "bond_order": 0.64}, {"atoms": "O6–H15", "length_ang": 1.516, "bond_order": 0.21}, {"atoms": "O7–H11", "length_ang": 1.136, "bond_order": 0.49}]}, {"point": "intermediate 1", "what": "an adduct", "molecules": "SiH₅O₂⁻ + H₃O⁺ + 2 H₂O", "free_energy_at_25_C_kJ_per_mol": {"ωB97M-V": 94.8, "PBE0-D3(BJ)": 85.8, "r²SCAN-D4": 79.5, "LC-ωPBE-D3(BJ)": 90.7, "CCSD(T)": 108.2, "ωB97M-V in C-PCM": 101.4}, "energy_without_thermal_terms_by_ωB97M-V_kJ_per_mol": 49.5, "centre": "Si2", "centre's_charge": 1.02, "centre's_neighbours": [{"atoms": "Si2–H3", "group": "H, which leaves", "length_ang": 1.499, "bond_order": 0.87, "charge": -0.24}, {"atoms": "Si2–O1", "group": "OH", "length_ang": 1.844, "bond_order": 0.48, "charge": -0.92, "hydrogen_bonds_accepted": 1, "angle_from_the_leaving_atom": 91}, {"atoms": "Si2–O5", "group": "OH", "length_ang": 1.85, "bond_order": 0.48, "charge": -0.92, "hydrogen_bonds_accepted": 1, "angle_from_the_leaving_atom": 90}, {"atoms": "Si2–H9", "group": "H", "length_ang": 1.49, "bond_order": 0.88, "charge": -0.23, "angle_from_the_leaving_atom": 125}, {"atoms": "Si2–H10", "group": "H", "length_ang": 1.492, "bond_order": 0.89, "charge": -0.21, "angle_from_the_leaving_atom": 115}]}, {"point": "saddle 2", "what": "Between the two ends of its descents, Si2–H3 breaks and H15 moves from O6 to H3.", "unstable_mode_per_cm": "1014i", "that_mode_mostly_changes": ["H3–H15", "O6–H15"], "free_energy_at_25_C_kJ_per_mol": {"ωB97M-V": 108.4, "PBE0-D3(BJ)": 94.5, "r²SCAN-D4": 81.3, "LC-ωPBE-D3(BJ)": 108.6, "CCSD(T)": 116.7, "ωB97M-V in C-PCM": 110.3}, "energy_without_thermal_terms_by_ωB97M-V_kJ_per_mol": 64.6, "centre": "Si2", "centre's_charge": 1.24, "centre's_neighbours": [{"atoms": "Si2–H3", "group": "H, which leaves", "length_ang": 1.703, "bond_order": 0.38, "charge": -0.28}, {"atoms": "Si2–O1", "group": "OH", "length_ang": 1.702, "bond_order": 0.67, "charge": -0.89, "hydrogen_bonds_accepted": 1, "angle_from_the_leaving_atom": 84}, {"atoms": "Si2–O4", "group": "OH", "length_ang": 1.702, "bond_order": 0.67, "charge": -0.89, "hydrogen_bonds_accepted": 1, "angle_from_the_leaving_atom": 84}, {"atoms": "Si2–H9", "group": "H", "length_ang": 1.493, "bond_order": 0.83, "charge": -0.23, "angle_from_the_leaving_atom": 83}, {"atoms": "Si2–H10", "group": "H", "length_ang": 1.523, "bond_order": 0.79, "charge": -0.28, "angle_from_the_leaving_atom": 179}], "other_changing_bonds": [{"atoms": "H3–H15", "length_ang": 1.021, "bond_order": 0.37}, {"atoms": "O6–H15", "length_ang": 1.208, "bond_order": 0.44}]}, {"point": "the products' complex", "molecules": "SiH₄O₂ + H₂ + 3 H₂O", "free_energy_at_25_C_kJ_per_mol": {"ωB97M-V": -73.5, "PBE0-D3(BJ)": -68.3, "r²SCAN-D4": -77.8, "LC-ωPBE-D3(BJ)": -69.7, "CCSD(T)": -73.3, "ωB97M-V in C-PCM": -72.1}, "energy_without_thermal_terms_by_ωB97M-V_kJ_per_mol": -89.7, "centre": "Si2", "centre's_charge": 1.38, "centre's_neighbours": [{"atoms": "Si2–H3", "group": "H₂, which leaves", "length_ang": 5.167, "bond_order": 0, "charge": 0.0}, {"atoms": "Si2–O1", "group": "OH", "length_ang": 1.647, "bond_order": 0.77, "charge": -0.94, "hydrogen_bonds_accepted": 0}, {"atoms": "Si2–O7", "group": "OH", "length_ang": 1.643, "bond_order": 0.78, "charge": -0.95, "hydrogen_bonds_accepted": 0}, {"atoms": "Si2–H9", "group": "H", "length_ang": 1.477, "bond_order": 0.89, "charge": -0.2}, {"atoms": "Si2–H10", "group": "H", "length_ang": 1.485, "bond_order": 0.85, "charge": -0.23}], "imaginary_modes_counted_as_real_per_cm": ["50i"]}], "barrier": {"at_25_C_kJ_per_mol": {"ωB97M-V": 108.4, "PBE0-D3(BJ)": 94.5, "r²SCAN-D4": 81.3, "LC-ωPBE-D3(BJ)": 108.6, "CCSD(T)": 116.7, "ωB97M-V in C-PCM": 110.3}, "range_over_the_methods_kJ_per_mol": 35.4, "that_range_as_percent_of_ωB97M-V's_barrier": 33, "by_ωB97M-V_it_runs": "from the separate reactants to saddle 2", "its_parts_by_ωB97M-V_kJ_per_mol": {"energy_in_a_vacuum": 55.8, "the_continuum": 8.8, "zero_point_energy": 2.1, "thermal_enthalpy": -5.3, "minus_T_times_entropy": 47.1}, "the_same_rise_by_the_structures'_B3LYP-D4_kJ_per_mol": 114.9}, "rates": [{"celsius": 25, "barrier_by_ωB97M-V_kJ_per_mol": 108.4, "log10_of_the_rate_per_second_in_pure_water": {"ωB97M-V": -6.2, "PBE0-D3(BJ)": -3.8, "r²SCAN-D4": -1.4, "LC-ωPBE-D3(BJ)": -6.2, "CCSD(T)": -7.6, "ωB97M-V in C-PCM": -6.5}}, {"celsius": 80, "barrier_by_ωB97M-V_kJ_per_mol": 117.2, "log10_of_the_rate_per_second_in_pure_water": {"ωB97M-V": -4.5, "PBE0-D3(BJ)": -2.4, "r²SCAN-D4": -0.5, "LC-ωPBE-D3(BJ)": -4.5, "CCSD(T)": -5.7, "ωB97M-V in C-PCM": -4.8}}, {"celsius": 160, "barrier_by_ωB97M-V_kJ_per_mol": 130.3, "log10_of_the_rate_per_second_in_pure_water": {"ωB97M-V": -2.8, "PBE0-D3(BJ)": -1.1, "r²SCAN-D4": 0.5, "LC-ωPBE-D3(BJ)": -2.8, "CCSD(T)": -3.8, "ωB97M-V in C-PCM": -3.0}}], "another_path": {"mechanism": "direct: no adduct of the new group was found to lie on the path", "points": ["the reactants' complex", {"point": "saddle 3", "what": "Between the two ends of its descents, Si2–O4 forms, Si2–H3 breaks, H12 moves from O7 to O5, H13 moves from O4 to O7, H15 moves from O5 to O6 and H16 moves from O6 to H3.", "unstable_mode_per_cm": "678i", "that_mode_mostly_changes": ["H3–H16", "O6–H16"], "free_energy_at_25_C_kJ_per_mol": {"ωB97M-V": 110.8, "PBE0-D3(BJ)": 97.1, "r²SCAN-D4": 85.8, "LC-ωPBE-D3(BJ)": 109.1, "CCSD(T)": 121.0, "ωB97M-V in C-PCM": 117.6}, "energy_without_thermal_terms_by_ωB97M-V_kJ_per_mol": 73.9, "centre": "Si2", "centre's_charge": 1.22, "centre's_neighbours": [{"atoms": "Si2–H3", "group": "H, which leaves", "length_ang": 1.682, "bond_order": 0.43, "charge": -0.31}, {"atoms": "Si2–O1", "group": "OH", "length_ang": 1.694, "bond_order": 0.69, "charge": -0.93, "hydrogen_bonds_accepted": 0, "angle_from_the_leaving_atom": 88}, {"atoms": "Si2–O4", "group": "OH", "length_ang": 1.712, "bond_order": 0.65, "charge": -0.89, "hydrogen_bonds_accepted": 1, "angle_from_the_leaving_atom": 84}, {"atoms": "Si2–H9", "group": "H", "length_ang": 1.524, "bond_order": 0.78, "charge": -0.28, "angle_from_the_leaving_atom": 178}, {"atoms": "Si2–H10", "group": "H", "length_ang": 1.499, "bond_order": 0.82, "charge": -0.25, "angle_from_the_leaving_atom": 85}], "other_changing_bonds": [{"atoms": "H3–H16", "length_ang": 1.093, "bond_order": 0.29}, {"atoms": "O5–H15", "length_ang": 1.492, "bond_order": 0.21}, {"atoms": "O6–H15", "length_ang": 1.043, "bond_order": 0.62}, {"atoms": "O6–H16", "length_ang": 1.136, "bond_order": 0.51}]}, "the products' complex"], "barrier_at_25_C_kJ_per_mol": {"ωB97M-V": 110.8, "PBE0-D3(BJ)": 97.1, "r²SCAN-D4": 85.8, "LC-ωPBE-D3(BJ)": 109.1, "CCSD(T)": 121.0, "ωB97M-V in C-PCM": 117.6}}, "net_reaction": {"about": "That bond's reaction with the neutral reagent, between separate molecules in the continuum with no explicit water, each at 1 mol/L but for water, which is pure. Against eight measured equilibria, ωB97M-V's net reactions are 28 kJ/mol (109%) too favourable for the four in which HF replaces a borate's OH, and 6 (47%) off on average for the rest.", "smiles": "O + O[SiH3] >> O[SiH2]O + [H][H]", "free_energy_at_25_C_kJ_per_mol": {"ωB97M-V": -84.2, "PBE0-D3(BJ)": -76.9, "r²SCAN-D4": -89.0, "LC-ωPBE-D3(BJ)": -79.7, "CCSD(T)": -83.3, "ωB97M-V in C-PCM": -91.5}, "energy_without_thermal_terms_by_ωB97M-V_kJ_per_mol": -71.9}, "other_saddles_or_held_points": {"about": "These are the structures' own B3LYP-D4 energies, with no thermal terms, above the reactants' complex. None is on the paths above.", "list": [{"between": ["the reactants' complex", "an adduct"], "is_a_saddle": true, "energy_kJ_per_mol": 82.5, "changing_bonds_ang": ["Si–O 1.89"]}, {"between": ["intermediate 1", "an adduct"], "is_a_saddle": true, "energy_kJ_per_mol": 113.2, "changing_bonds_ang": ["O–H 1.12", "O–H 1.61", "O–H 1.32"]}]}, "starts_in_the_search": 9548, "series": ["Si–H, with H or OH on the centre, in which what changes is the number of OH groups on the centre", "SiH₂(OH)–H with each etchant"], "structures_ang": {"the separate cluster": ["O 1.187 0.352 0.331", "Si -0.380 0.057 -0.139", "H 1.720 -0.392 0.653", "H -0.431 -0.914 -1.261", "H -1.188 -0.471 0.990", "H -0.908 1.368 -0.574"], "the reactants' complex": ["O -0.962 -1.257 -0.054", "Si -2.421 -1.678 0.604", "H -2.378 -3.053 1.165", "O 1.958 1.527 1.261", "O -0.580 0.462 -2.142", "O 1.232 2.301 -1.251", "O 1.148 -1.047 1.516", "H -0.726 -0.191 -1.414", "H -3.409 -1.618 -0.496", "H -2.816 -0.740 1.685", "H 1.716 1.835 0.349", "H 2.917 1.650 1.325", "H -0.240 -0.059 -2.885", "H 0.566 1.653 -1.596", "H -0.153 -1.198 0.540", "H 0.779 3.158 -1.257", "H 1.871 -1.625 1.227", "H 1.499 -0.121 1.424"], "saddle 1": ["O 1.367 1.383 1.471", "Si 0.124 0.040 1.612", "H 0.233 -0.069 3.095", "O -1.668 -1.371 -0.990", "O 1.288 1.718 -1.152", "O -1.163 -1.308 1.512", "O -0.010 -0.163 -2.305", "H 2.258 1.110 1.739", "H 0.970 -0.871 0.785", "H -0.860 1.014 1.055", "H -0.759 -0.727 -1.664", "H -1.694 -2.294 -1.290", "H 1.363 1.648 -0.147", "H 0.871 2.576 -1.325", "H -1.493 -1.394 0.034", "H -1.981 -1.089 1.985", "H 0.664 -0.793 -2.614", "H 0.490 0.590 -1.801"], "intermediate 1": ["O -1.962 -0.296 -1.307", "Si -0.402 0.681 -1.422", "H -0.763 1.436 -0.178", "O 2.313 0.295 0.707", "O 1.292 1.425 -1.396", "O -1.429 -1.735 0.817", "O 0.576 -0.854 2.056", "H -2.753 0.253 -1.189", "H 0.296 -0.635 -1.451", "H -0.784 1.346 -2.702", "H 1.309 -0.363 1.437", "H 2.973 -0.346 0.399", "H 1.287 2.389 -1.294", "H 1.963 0.766 -0.131", "H -2.196 -1.765 1.409", "H -1.717 -1.190 0.009", "H 0.266 -0.212 2.718", "H -0.267 -1.192 1.517"], "saddle 2": ["O -0.165 -1.185 -1.480", "Si -1.386 -0.044 -1.154", "H -0.088 1.039 -0.945", "O -1.779 0.377 0.448", "O -0.068 0.857 2.519", "O 1.612 1.044 0.497", "O 2.208 -1.440 -0.147", "H -0.526 -2.062 -1.688", "H -1.761 0.908 -2.241", "H -2.537 -1.027 -1.321", "H -2.576 -0.077 0.766", "H -0.776 0.721 1.840", "H 1.116 1.005 1.372", "H -0.285 1.696 2.955", "H 0.695 1.053 -0.291", "H 1.992 0.125 0.342", "H 2.939 -1.551 -0.775", "H 1.384 -1.439 -0.696"], "the products' complex": ["O -1.496 -1.497 0.786", "Si -1.134 -0.455 2.009", "H -0.340 1.016 -2.880", "O 2.183 0.107 -0.095", "O 0.310 -1.581 -1.269", "O 0.500 2.262 0.059", "O -1.368 1.126 1.626", "H -0.863 -1.569 0.030", "H -2.084 -0.764 3.096", "H 0.277 -0.661 2.425", "H 1.583 -0.561 -0.498", "H 2.331 -0.207 0.810", "H 0.578 -2.458 -1.589", "H -0.031 -1.116 -2.051", "H 1.154 1.522 -0.027", "H 0.145 2.383 -0.835", "H -1.049 0.877 -2.637", "H -0.697 1.576 1.042"], "saddle 3": ["O 2.591 -1.293 0.844", "Si 1.490 -0.186 1.502", "H 0.271 -1.015 0.693", "O 0.913 1.165 0.624", "O -2.076 0.239 -1.984", "O -0.194 -1.373 -1.458", "O -1.662 1.843 0.116", "H 2.189 -1.999 0.316", "H 2.610 0.595 2.181", "H 0.735 -0.567 2.740", "H 1.419 1.971 0.813", "H -1.989 0.889 -1.229", "H -0.734 1.581 0.355", "H -1.911 0.751 -2.792", "H -0.975 -0.732 -1.718", "H 0.055 -1.181 -0.366", "H -2.202 1.598 0.882", "H -0.529 -2.286 -1.517"]}, "run_times": ["search by a learned potential (OrbMol-v2) plus a model of solvation, 2 runs (12 to 18 atoms): 287 to 1,337 s each on 16 vCPUs (AMD EPYC).", "convergence of saddles, with the descents to their ends, by B3LYP-D4 in C-PCM water, in PySCF, 5 runs (18 atoms): 268 to 447 s each on 4 vCPUs (AMD EPYC).", "relaxation of the lowest candidates by B3LYP-D4 in C-PCM water, in PySCF, 8 runs (2 to 18 atoms): 12 to 444 s each on 4 vCPUs (AMD EPYC, Intel Xeon).", "vibrations by B3LYP-D4 in C-PCM water, in PySCF, 6 runs (18 atoms): 130 to 223 s each on 16 vCPUs (AMD EPYC, Intel Xeon).", "def2-TZVPD single points in PySCF, in four functionals in SMD water, and in ωB97M-V also in C-PCM and a vacuum, 12 runs (2 to 18 atoms): 5 to 328 s each on 4 vCPUs (AMD EPYC, Intel Xeon).", "search by a learned potential (OrbMol-v2) plus a model of solvation, 4 runs (2 to 7 atoms): 10 to 135 s each on 4 vCPUs (AMD EPYC).", "vibrations by B3LYP-D4 in C-PCM water, in PySCF, 5 runs (2 to 12 atoms): 4 to 235 s each on 4 vCPUs (AMD EPYC, Intel Xeon)."]}